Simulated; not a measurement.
{"formula": "SnO2", "space_group": "P4_2/mnm", "property": "the electronic and static permittivities, Born charges and optical vibrations at Γ", "method": {"name": "the dielectric response, starting from the crystal as relaxed in PBE", "program": "our DFT code", "run_in": "PBE", "as_run": ["Our DFT code calculated the response to a field and the vibrations at Γ by perturbation theory in PBE, for the relaxed crystal."], "by_quantity": ["birefringence: PBE, of the electrons alone, at long wavelengths; in size", "refractive index: PBE, of the electrons alone, at long wavelengths"], "in_general": "Perturbation theory gives the electronic permittivity and, except in most magnets, the Born charges. Where it can't take the ground state's functional, another stands in. Harmonic vibrations give the ions' part. Against measurements, r²SCAN's electronic permittivity was typically 5% off (HSE06's 2%), at worst 31% high or 66% low, and the top frequency 3%. Across 120 crystals, r²SCAN's static permittivity was typically 4% off below 20, and 21% above. Our DFT code gives the electrons' response and force constants. A repeat uses VASP. Our own scripts take slopes where runs give only forces or Berry phases, impose symmetry and sum rules, find the modes, and apply Gonze and Lee's formulas.", "caveats": ["In our tests r²SCAN's ε∞ was 7% above measurement in GaAs, but 29% in Cu₂O, whose band edge has d states."]}, "notes": ["Our DFT code calculated the response to a field and the vibrations at Γ by perturbation theory in PBE, for the relaxed crystal."], "caution": "Some of these results are doubtful; see the notes after them.", "values": {"electronic_permittivity": 4.85, "static_permittivity": 13.0, "refractive_index": 2.202, "birefringence": 0.063, "lowest_optical_vibration_at_Γ_in_cm⁻¹": 110, "highest_vibration_at_Γ_without_the_longitudinal_shift_in_cm⁻¹": 706, "highest_vibration_at_Γ_with_the_longitudinal_shift_in_cm⁻¹": 706}, "structure": {"cell": {"a": 4.828, "c": 3.238}, "sites": [["Sn", "2a", 0, 0, 0], ["O", "4f", 0.3066, 0.3066, 0]], "relaxed_in": "PBE", "starting_structure": "a measured one from the Crystallography Open Database"}, "notes_on_the_results": {"notes": ["Electronic permittivity ε∞, with the ions held: 4.76 in the plane of a and b and 5.03 along c, with a mean of 4.85. Well below the gap and above the vibrations, the mean gives a refractive index of 2.202, and the birefringence is 0.063, with the higher index for a field along c. In PBE, whose gaps are usually too narrow, the least direct gap is only 0.68 eV, so the index and the figures that follow from it may be too large. In our tests r²SCAN's ε∞ was 7% above measurement in GaAs, but 29% in Cu₂O, whose band edge has d states.", "Born charges in e, as means over directions: Sn +4.30 (principal values +3.62, +4.57 and +4.71), O −2.15 (principal values −2.87, −2.29 and −1.29).", "Static permittivity, with the ions free and the cell held: 14.0 in the plane of a and b and 10.9 along c, with a mean of 13.0. Of the 8.12 that the ions add to the mean, 3.94 comes from the vibration at 220 cm⁻¹ (kinetic energy 80% O and 20% Sn), 1.95 from that at 430 cm⁻¹ (79% O and 21% Sn) and 1.40 from that at 548 cm⁻¹ (92% O). The polar vibrations' mean frequency, weighted by what each adds and taken over inverse squares, is 273 cm⁻¹.", "Optical vibrations at Γ, without the longitudinal shift, in cm⁻¹: 110, 141, 220* (×2), 260* (×2), 340, 430*, 438 (×2), 527, 548* (×2), 584, 706. Those marked * are infrared-active. The lowest one's kinetic energy is 100% O, and the highest one's 100% O. With the field that a long polar wave brings, the polar vibrations reach 681 cm⁻¹ at most, so the highest frequency is still the 706 of one that isn't polar."], "on_the_method": {"caveats": ["In PBE, whose gaps are usually too narrow, the least direct gap is only 0.68 eV, so the index and the figures that follow from it may be too large."]}}, "run_times": {"this_calculation": ["Our DFT code, PBE DFPT Γ-point phonons, permittivity and Born charges with their ground state (6 atoms, 504 k-points, 2,016-point k-mesh for the field's response in a reduced basis): 2.0 min on 16 vCPUs (Intel Xeon)."]}}